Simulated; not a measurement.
{"formula": "SrAlSi5O2N7", "space_group": "P1", "property": "spin–orbit splittings at the band edges", "method": {"name": "r²SCAN with spin–orbit coupling", "program": "dft", "known_error": "In our tests on 11 semiconductors with no atom heavier than tellurium, r²SCAN's split-off energies were typically 5% under the measured ones (in Carrier and Wei, arXiv:cond-mat/0403409), while its gaps are usually too narrow, and its spin splittings have had only one test against measurement (Sakano et al., arXiv:1205.3005)."}, "notes": ["The bands, and so the gap, were made self-consistent with spin–orbit coupling, with no atom moved.", "Coordinates of k are in the reciprocal axes of the conventional cell.", "The remaining notes are on the crystal's structure and ground state.", "The gap in r²SCAN is typically 20 to 30% too narrow, by our tests."], "structure": {"cell": {"a": 4.897, "b": 6.782, "c": 6.814, "alpha": 74.94, "beta": 69.41, "gamma": 68.91}, "sites": [["Sr", "1a", 0, 0, 0], ["Al", "1a", 0.5637, 0.4952, 0.1316], ["Si", "1a", 0.065, 0.2982, 0.3182], ["Si", "1a", 0.2277, 0.8231, 0.4648], ["Si", "1a", 0.2449, 0.4329, 0.8385], ["Si", "1a", 0.5581, 0.1079, 0.518], ["Si", "1a", 0.7322, 0.624, 0.6439], ["O", "1a", 0.3531, 0.7394, 0.2334], ["O", "1a", 0.8157, 0.4651, 0.4758], ["N", "1a", 0.0548, 0.651, 0.6694], ["N", "1a", 0.3768, 0.193, 0.754], ["N", "1a", 0.4328, 0.2638, 0.3018], ["N", "1a", 0.5072, 0.5268, 0.8728], ["N", "1a", 0.5132, 0.8595, 0.5328], ["N", "1a", 0.958, 0.0652, 0.4276], ["N", "1a", 0.9814, 0.4039, 0.0828]], "relaxed_in": "r²SCAN", "starting_structure": "a calculated one from the Materials Project"}, "values": {"r²SCAN_gap_without_the_coupling_eV": 3.97, "r²SCAN_gap_with_the_coupling_eV": 3.97, "valence_top_at": "zone-boundary point k = (0, 0.5, 0.5)", "conduction_bottom_at": "Γ", "valence_spin_splitting_meV": 0, "valence_spin_splitting_coefficient_α_eV_Å": "under 0.05", "conduction_spin_splitting_meV": 0, "conduction_spin_splitting_coefficient_α_eV_Å": "under 0.05"}, "ground_state": {"method": "r²SCAN", "program": "dft", "energy_above_hull_meV_per_atom": 21, "magnetic_order": "none"}, "notes_on_the_results": {"notes": ["Without the coupling, neither edge is a threefold level that lies clear of the other bands, so no split-off energy is given.", "Spins at the valence edge: the band's two branches lie within 1 meV of each other. Near the zone-boundary point k = (0, 0.5, 0.5) they have no splitting that is linear in k, or one with a coefficient under 0.05 eV Å.", "Spins at the conduction edge: the band's two branches lie within 1 meV of each other. Near Γ they have no splitting that is linear in k, or one with a coefficient under 0.05 eV Å. The fit gives about 0.022, which is too small to be resolved here."]}, "run_times": {"this_property": ["r²SCAN+SOC single point with band energies (16 atoms, 60 k-points, with a search for the band edges over many further k-points): 40 s on 16 vCPUs (AMD EPYC)."]}}